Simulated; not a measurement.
{"formula": "Ca2Mg", "space_group": "P4/mmm", "property": "optical response and colour of a metal", "method": {"name": "r²SCAN", "program": "dft", "known_error": "In our tests on 21 metals, its reflectance near 633 nm missed the measured one by 4 percentage points in the median, but by 19 to 28 in copper, TiN and AuAl₂, and in an earlier test by 38 in VN."}, "notes": ["The spectrum is that of independent particles, without local fields or spin–orbit coupling. The free electrons' damping isn't calculated, but taken as 0.1 eV. The transitions between bands are smeared by 0.1 eV, and their lifetimes, which would smooth peaks and dips, are left out.", "A reflectance is a flat surface's at normal incidence, and the colour is that of its mirror reflection in daylight. They and ε are means over polarisations. The film is free-standing and has that mean ε, and the sunlight is AM1.5G. The sphere is far smaller than the wavelength, and a value for a range is a mean over photon energy. The dip is the lowest clear local minimum from 390 to 750 nm, and its place is only rough.", "The lowest plasmon is taken as the first energy at which ε₁ rises through zero with an ε₂ under 2, or under 5 if that zero is sharp. The strongest peak of energy loss can lie far higher. Over 8 eV ε₁ often grazes zero, so the plasmon can be many eV wide, and another zero could have counted. Its energy hasn't been tested against measurement."], "values": {"unscreened_plasma_energy_of_free_electrons_eV": 4.56, "least_unscreened_plasma_energy_over_polarisations_eV": 4.36, "polarisation_of_plasmon_and_onset": "none, as they are those of the mean ε", "lowest_plasmon_eV": 9.22, "interband_onset_eV": null, "reflectance_percent": {"450 nm": 54, "550 nm": 54, "633 nm": 71, "650 nm": 73}, "permittivity_at_633_nm": {"ε1": -7.1, "ε2": 4.4}, "dip_in_reflectance": {"wavelength_nm": 470, "reflectance_percent": 53}, "interband_ε2": {"0.5 eV": 57, "0.75 eV": 22, "1 eV": 20, "1.25 eV": 10, "1.5 eV": 6.7, "2 eV": 4.1, "3 eV": 4.2, "5 eV": 2.5}, "plasmonic_quality_−ε1/ε2_at_633_nm": 1.6, "colour_CIELAB": {"L*": 81, "a*": 8, "b*": 4, "C*": 9}, "sunlight_absorbed_by_an_opaque_piece_percent": 27, "daylight_through_a_10_nm_film_percent": 56, "width_of_hyperbolic_range_eV": 0.0, "absorption_of_a_small_sphere_in_water_um2_per_um3": {"400 to 700 nm": 48, "700 to 1350 nm": 4.8}, "mean_interband_ε2_from_800_to_2500_nm": 19}, "structure": {"cell": {"a": 3.979, "c": 13.387}, "sites": [["Ca", "1a", 0, 0, 0], ["Ca", "1d", 0.5, 0.5, 0.5], ["Ca", "2g", 0, 0, 0.295], ["Mg", "2h", 0.5, 0.5, 0.1481]], "relaxed_in": "r²SCAN", "starting_structure": "a calculated one from the Alexandria database"}, "ground_state": {"method": "r²SCAN", "program": "dft", "energy_above_hull_meV_per_atom": 13, "magnetic_order": "none"}, "notes_on_the_results": {"notes": ["The free electrons' plasma energy is 4.56 eV (4.7 across c and 4.4 along c). With the transitions between bands, the lowest plasmon lies at 9.22 eV, where the mean ε₁ rises through zero and ε₂, with the free electrons' part, is 0.17. By axis, the lowest plasmons are: none under 8 eV across c and 4.77 eV along c.", "Up to 8 eV, the mean ε₂ of the transitions between bands has local peaks of 5.7 at 2.4 eV and 3.3 at 5.5 eV. It is already over 1 at 0.3 eV, the lowest energy that is looked at, so no onset is given. A clear window, in which it stays under 1 just above the plasmon, is looked for only where the plasmon lies under 5 eV.", "At 633 nm, by axis, ε is −7.8 + 4.2i across c and −5.7 + 4.7i along c. Depending on the polarisation, it reflects 74% across c and 64% along c, a contrast of 10 points.", "Between 0.5 and 5 eV, a small sphere of it in water absorbs with its most prominent peak at 3.64 eV, where its cross-section for each volume is 168 μm² per μm³ and ε is −3.4 + 2.2i for the polarisation that absorbs most. The sphere's plasmon needs ε₁ near −3.5 and a small ε₂.", "From 4.78 eV to 4.97 eV, ε₁ is negative for one polarisation and positive for another, and that is the widest of several such stretches. But to count as hyperbolic it has to be larger in size than ε₂ in both, and no such range is 0.05 eV wide. Within that stretch it comes nearest at 4.88 eV, where ε is −0.26 + 2.3i across c and 0.12 + 2.3i along c."]}, "run_times": {"this_property": ["r²SCAN single point with independent-particle optics (6 atoms, 288 k-points, 109 bands, k·p interpolation between the k-points): 75 s on 4 vCPUs (Intel Xeon)."]}}